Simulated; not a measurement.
{"series": "Permittivity and gap: anatase TiO₂ with 2 M for Ti and 1 W for Ti in 8 formula units, in the lowest arrangement found, stress-free", "what_changes": "M", "about": "These values are gathered from the members' own records, and the series may have further members that aren't given here. A pair of members is compared in the methods that have both. The methods disagree on it if two put it in opposite orders, each by more than any stated margin, and it's otherwise too close to tell if one is within that margin. Signs are counted likewise. A percentage is null where the mean size is within the margin. Agreement between methods doesn't show that they're right.", "quantities": [{"quantity": "1000 over the mean static permittivity", "methods_and_checks": ["DFT in VASP at 0 K, in small ordered cells, from structures that the learned potential PET-MAD proposed. Each functional has its own relaxations. A ferroelectric cell's permittivity is that of one frozen domain. So a dopant or strain that makes it more polar can lower it here, and yet raise it at room temperature, by bringing the Curie point nearer. No such permittivity has a check against measurements. Of the checks against measurements that bear on such cells, r²SCAN+rVV10 passed 1 and missed 3, as the members' records say. It missed the check of changes with doping and alloying. A doped cell is one arrangement in one shape of cell, either of which can decide the sign of a change."], "members": [{"member": "Ga", "note": "As the cell repeats, its added Ga and W atoms form endless sheets of sites under 4 Å apart. By formal charges, its ions' shifts give a polarisation in µC/cm² of 2.1 in r²SCAN+rVV10, 2.3 in PBEsol and 2.2 in the LDA.", "r²SCAN+rVV10": 29.7, "PBEsol": 27.3, "LDA": 32.6}, {"member": "In", "note": "As the cell repeats, its added In and W atoms form endless sheets of sites under 4 Å apart. By formal charges, its ions' shifts give a polarisation in µC/cm² of 5.2 in r²SCAN+rVV10, 6.3 in PBEsol and 5 in the LDA. Its own record lists a doubt.", "r²SCAN+rVV10": 19.9, "PBEsol": 23.4, "LDA": 23.2}, {"member": "La", "note": "As the cell repeats, its added La and W atoms form endless sheets of sites under 4 Å apart, with the arrangement that is lowest in r²SCAN+rVV10. By formal charges, its ions' shifts give a polarisation in µC/cm² of 9.6 in r²SCAN+rVV10, 3 in PBEsol and 3.3 in the LDA. The anatase cell ends in another form in r²SCAN+rVV10 than in PBEsol and the LDA, so their values are for different structures, in which some distances differ by about 2.0 Å or more, even at one volume. Its own record lists a doubt.", "r²SCAN+rVV10": 35.7, "PBEsol": 50.9, "LDA": 51.7}, {"member": "Sc", "note": "As the cell repeats, its added Sc and W atoms form endless sheets of sites under 4 Å apart. By formal charges, its ions' shifts give a polarisation in µC/cm² of 2.8 in r²SCAN+rVV10, 3.3 in PBEsol and 2.8 in the LDA. Its own record lists a doubt.", "r²SCAN+rVV10": 7.8, "PBEsol": 13.4, "LDA": 19.0}, {"member": "Y", "note": "As the cell repeats, its added Y and W atoms form endless sheets of sites under 4 Å apart. By formal charges, its ions' shifts give a polarisation in µC/cm² of 13.7 in r²SCAN+rVV10, 13.6 in PBEsol and 11.5 in the LDA. Its own record lists a doubt.", "r²SCAN+rVV10": 34.8, "PBEsol": 32.9, "LDA": 11.8}], "agreement": {"margin": 0.5, "all methods": {"on_each_member's_sign": {"agree": 5, "disagree": 0}, "on_each_pair's_order": {"agree": 7, "disagree": 3}}, "PBEsol against r²SCAN+rVV10": {"on_each_member's_sign": {"agree": 5, "disagree": 0}, "on_each_pair's_order": {"agree": 10, "disagree": 0}, "mean_difference": 4.0, "mean_absolute_difference_as_percent_of_the_mean_size": 22.4, "mean_absolute_difference_in_changes_between_members_as_percent_of_their_mean_size": 60.4}, "LDA against r²SCAN+rVV10": {"on_each_member's_sign": {"agree": 5, "disagree": 0}, "on_each_pair's_order": {"agree": 7, "disagree": 3}, "mean_difference": 2.08, "mean_absolute_difference_as_percent_of_the_mean_size": 44.1, "mean_absolute_difference_in_changes_between_members_as_percent_of_their_mean_size": 122.1}}}, {"quantity": "the permittivity between fields of ±1 MV/cm along the most polarisable axis", "methods_and_checks": ["DFT in VASP at 0 K, in small ordered cells, from structures that the learned potential PET-MAD proposed. Each functional has its own relaxations. Of the checks against measurements that bear on such cells, r²SCAN+rVV10 passed none and missed 1, as the members' records say. A doped cell is one arrangement in one shape of cell, either of which can decide the sign of a change."], "members": [{"member": "Ga", "note": "As the cell repeats, its added Ga and W atoms form endless sheets of sites under 4 Å apart.", "r²SCAN+rVV10": 41.2, "PBEsol": 45.2, "LDA": 36.0}, {"member": "In", "note": "As the cell repeats, its added In and W atoms form endless sheets of sites under 4 Å apart. The field switches it in PBEsol. Its own record lists a doubt.", "r²SCAN+rVV10": 64.3, "PBEsol": 74.8, "LDA": 53.6}, {"member": "La", "note": "As the cell repeats, its added La and W atoms form endless sheets of sites under 4 Å apart, with the arrangement that is lowest in r²SCAN+rVV10. The anatase cell ends in another form in r²SCAN+rVV10 than in PBEsol and the LDA, so their values are for different structures, in which some distances differ by about 2.0 Å or more, even at one volume. Its own record lists a doubt.", "r²SCAN+rVV10": 42.3, "PBEsol": 25.7, "LDA": 24.1}, {"member": "Sc", "note": "As the cell repeats, its added Sc and W atoms form endless sheets of sites under 4 Å apart. The field switches it in PBEsol. Its own record lists a doubt.", "r²SCAN+rVV10": 77.9, "PBEsol": 86.0, "LDA": 64.4}, {"member": "Y", "note": "As the cell repeats, its added Y and W atoms form endless sheets of sites under 4 Å apart. The field switches it in r²SCAN+rVV10 and PBEsol. Its own record lists a doubt.", "r²SCAN+rVV10": 92.4, "PBEsol": 95.5, "LDA": 72.4}], "agreement": {"margin": 2.2, "all methods": {"on_each_member's_sign": {"agree": 5, "disagree": 0}, "on_each_pair's_order": {"agree": 9, "disagree": 0, "too_close_to_tell": 1}}, "PBEsol against r²SCAN+rVV10": {"on_each_member's_sign": {"agree": 5, "disagree": 0}, "on_each_pair's_order": {"agree": 9, "disagree": 0, "too_close_to_tell": 1}, "mean_difference": 1.82, "mean_absolute_difference_as_percent_of_the_mean_size": 13.3, "mean_absolute_difference_in_changes_between_members_as_percent_of_their_mean_size": 42.9}, "LDA against r²SCAN+rVV10": {"on_each_member's_sign": {"agree": 5, "disagree": 0}, "on_each_pair's_order": {"agree": 9, "disagree": 0, "too_close_to_tell": 1}, "mean_difference": -13.5, "mean_absolute_difference_as_percent_of_the_mean_size": 21.3, "mean_absolute_difference_in_changes_between_members_as_percent_of_their_mean_size": 26.9}}}, {"quantity": "the gap, in eV", "methods_and_checks": ["DFT in VASP at 0 K, in small ordered cells, from structures that the learned potential PET-MAD proposed. Each functional has its own relaxations, but for the hybrids and any G₀W₀, which are on the r²SCAN+rVV10 structures. Of the checks against measurements that bear on such cells, HSE06 passed 1 and missed none, as the members' records say. A doped cell is one arrangement in one shape of cell, either of which can decide the sign of a change."], "members": [{"member": "Ga", "note": "As the cell repeats, its added Ga and W atoms form endless sheets of sites under 4 Å apart.", "r²SCAN+rVV10": 2.62, "PBEsol": 2.24, "LDA": 2.2, "HSE06": 3.79, "dielectric-dependent hybrid": 3.8}, {"member": "In", "note": "As the cell repeats, its added In and W atoms form endless sheets of sites under 4 Å apart. Its own record lists a doubt.", "r²SCAN+rVV10": 2.59, "PBEsol": 2.23, "LDA": 2.16, "HSE06": 3.74, "dielectric-dependent hybrid": 3.79}, {"member": "La", "note": "As the cell repeats, its added La and W atoms form endless sheets of sites under 4 Å apart, with the arrangement that is lowest in r²SCAN+rVV10. The anatase cell ends in another form in r²SCAN+rVV10 than in PBEsol and the LDA, so their values are for different structures, in which some distances differ by about 2.0 Å or more, even at one volume. Its own record lists a doubt.", "r²SCAN+rVV10": 2.87, "PBEsol": 2.23, "LDA": 2.05, "HSE06": 4.0, "dielectric-dependent hybrid": 4.22}, {"member": "Sc", "note": "As the cell repeats, its added Sc and W atoms form endless sheets of sites under 4 Å apart. Its own record lists a doubt.", "r²SCAN+rVV10": 2.53, "PBEsol": 2.16, "LDA": 2.13, "HSE06": 3.68, "dielectric-dependent hybrid": 3.69}, {"member": "Y", "note": "As the cell repeats, its added Y and W atoms form endless sheets of sites under 4 Å apart. Its own record lists a doubt.", "r²SCAN+rVV10": 2.82, "PBEsol": 2.46, "LDA": 2.37, "HSE06": 3.96, "dielectric-dependent hybrid": 4.11}], "agreement": {"margin": 0.02, "all methods": {"on_each_member's_sign": {"agree": 5, "disagree": 0}, "on_each_pair's_order": {"agree": 5, "disagree": 4, "too_close_to_tell": 1}}, "PBEsol against r²SCAN+rVV10": {"on_each_member's_sign": {"agree": 5, "disagree": 0}, "on_each_pair's_order": {"agree": 6, "disagree": 1, "too_close_to_tell": 3}, "mean_difference": -0.422, "mean_absolute_difference_as_percent_of_the_mean_size": 15.7, "mean_absolute_difference_in_changes_between_members_as_percent_of_their_mean_size": 63.7}, "LDA against r²SCAN+rVV10": {"on_each_member's_sign": {"agree": 5, "disagree": 0}, "on_each_pair's_order": {"agree": 6, "disagree": 4}, "mean_difference": -0.504, "mean_absolute_difference_as_percent_of_the_mean_size": 18.8, "mean_absolute_difference_in_changes_between_members_as_percent_of_their_mean_size": 95.6}, "HSE06 against r²SCAN+rVV10": {"on_each_member's_sign": {"agree": 5, "disagree": 0}, "on_each_pair's_order": {"agree": 10, "disagree": 0}, "mean_difference": 1.15, "mean_absolute_difference_as_percent_of_the_mean_size": 42.7, "mean_absolute_difference_in_changes_between_members_as_percent_of_their_mean_size": 9.9}, "dielectric-dependent hybrid against r²SCAN+rVV10": {"on_each_member's_sign": {"agree": 5, "disagree": 0}, "on_each_pair's_order": {"agree": 9, "disagree": 0, "too_close_to_tell": 1}, "mean_difference": 1.24, "mean_absolute_difference_as_percent_of_the_mean_size": 46.0, "mean_absolute_difference_in_changes_between_members_as_percent_of_their_mean_size": 53.8}}}]}